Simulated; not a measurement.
{"material": "Hf0.5Zr0.5O2 with Sc on 6.25% of the cation sites and compensating vacancies on 1.56% of the O sites, as a (001) film at +2% biaxial strain", "wanted": "its permittivity, stiffness and piezoelectric constants", "series": ["Hf0.5Zr0.5O2 with 2 X on cation sites and 1 anion vacancy, in a cell of 32 formula units, as a (001) film at +2% strain: the element X changes", "Hf0.5Zr0.5O2 with 2 Sc on cation sites and 1 anion vacancy, in a cell of 32 formula units, as a (001) film: the strain changes", "Fluorite oxides with 2 Sc on cation sites and 1 anion vacancy, in a cell of 32 formula units, as a (001) film at +2% strain: the host changes", "Hf0.5Zr0.5O2 with 2n Sc on cation sites and n anion vacancies, in a cell of 32 formula units, as a (001) film at +2% strain: the number n changes"], "method": "Plane-wave PAW DFT in our DFT code, at 0 K, in a neutral periodic cell of 32 formula units, Hf15Zr15Sc2O63, with a smooth cutoff centred at 570 eV (510 in HSE06). Structures were searched with the learned potential PET-MAD, and relaxed on the forces of r²SCAN+rVV10. The cations are in one fixed quasi-random arrangement. Vacancies and guest anions are on the lowest sites that a search of each stress-free phase found. The search for the tetragonal phase leans against forms in which Hf and Zr lose their eighth bond, so such a form can lie lower. The film is a bulk cell with no surfaces, whose plane is held at this strain from the same composition's stress-free polar phase (positive is tensile). It can stretch and shear out of that plane. The other phases are clamped to that plane, each in the lowest of the orientations that fit it best. One that wasn't found may last in an orientation that fits less well. Values in r²SCAN, PBEsol and LDA are each relaxed again in that functional, on its own lattice. Gaps are between the last filled and the first empty level on four k-points that include Γ, after a search for lower electronic states, and HSE06's are on the r²SCAN+rVV10 structures. Optical permittivities and Born charges are by perturbation theory, on k-points that our DFT code refines. The ions' harmonic response, the stiffness and the Berry phases are by finite differences on the k-point (¼, ¼, ¼).", "definitions": "Permittivities are relative and at fixed strain, stiffnesses are at fixed field, and piezoelectric constants are the proper ones. All are those of one domain, with no part from moving walls, hopping defects or a change of phase. Axes 1, 2 and 3 are x, y and z, which lie along or near each cell's a, b and c. In the polar phase a is the long axis, and c points along the polarisation as counted from the fluorite structure. The tetragonal phase has a cell like the fluorite's, and its fourfold axis is that of its largest shift, which is usually a. d33f is along the normal of the film, with the plane across it clamped. A mean is a third of the trace. Stiffnesses are the slopes of the stress in the strained state, and C13 is that of σ3. The effective polar frequency is that at which one vibration with all the Born charges' strength would give the ions' part of the permittivity. The shifts are means along axis 3, for a field or a strain along it, and linearity is tested only there. Coordinations are Hoppe's effective ones.", "known_errors": ["Mean errors of r²SCAN+rVV10 against measurements at room temperature, with marks that were set beforehand: monoclinic and polar fluorites' static permittivity, 17% on 4 values (mark 25%); bulk yttria-stabilised zirconia's static permittivity, 21% on 4 values (mark 20%) and 44% on 1 change with doping, which misses; doped tetragonal and cubic films' static permittivity, 41% on 6 values (mark 25%), which misses; yttria-stabilised zirconia's optical permittivity, 9% on 1 value (mark 10%).", "For HfO2 and its alloys alone, the sizes were off by these amounts: static permittivity −31 to +145% (8 values).", "For ZrO2 and its alloys alone, the sizes were off by these amounts: static permittivity −11 to +27% (6 values); optical permittivity +9% (1 value).", "Laboratories differ by up to about half on these permittivities. Stiffnesses, piezoelectric constants, strained films and uncompensated vacancies weren't checked against measurements.", "Against denser k-meshes, in one or two doped cells, the semilocal permittivities, stiffnesses and e33 moved by 0.2% at most, and the shears' e by under 2%, but the one k-point splits tetragonal HfO2's two equal principal values by up to 6%.", "In 16 polar cells VASP, along our DFT code's patterns of shifts, differed on average by 2.9% in the ions' part of ε33, 3.7% in e33 and 0.6% in C33.", "In 3 doped hafnias, the standard deviation between two or three quasi-random arrangements was 0 to 2% in the monoclinic phase's mean static permittivity, 1 to 5% in the polar one's, 18 to 39% in the tetragonal one's and 7 to 43% in e33.", "In 5 doped zirconias, the standard deviation between two or three quasi-random arrangements was 0 to 1% in the monoclinic phase's mean static permittivity, 1 to 10% in the polar one's, 2 to 7% in the tetragonal one's and 3 to 32% in e33."], "phases": {"polar orthorhombic (Pca2₁)": {"mean_static_permittivity": {"r²SCAN+rVV10": 24.8, "r²SCAN": 25.9, "PBEsol": 26.4, "LDA": 24.5}, "static_permittivity_normal_to_the_film": {"r²SCAN+rVV10": 25.9, "r²SCAN": 27.0, "PBEsol": 27.0, "LDA": 24.9}, "static_permittivity_11_22_33": {"r²SCAN+rVV10": [21.1, 27.5, 25.9], "r²SCAN": [21.4, 29.1, 27.0], "PBEsol": [22.5, 29.7, 27.0], "LDA": [21.4, 27.2, 24.9]}, "mean_optical_permittivity": {"r²SCAN+rVV10": 4.84, "r²SCAN": 4.81, "PBEsol": 5.27, "LDA": 5.28}, "e33_C_per_m2": {"r²SCAN+rVV10": -1.93, "r²SCAN": -1.88, "PBEsol": -1.88, "LDA": -1.97}, "e31_C_per_m2": {"r²SCAN+rVV10": -2.58, "r²SCAN": -3.07, "PBEsol": -2.54, "LDA": -1.94}, "e32_C_per_m2": {"r²SCAN+rVV10": -1.78, "r²SCAN": -1.89, "PBEsol": -1.75, "LDA": -1.59}, "e15_C_per_m2": {"r²SCAN+rVV10": -0.49, "r²SCAN": -0.59, "PBEsol": -0.51, "LDA": -0.38}, "e24_C_per_m2": {"r²SCAN+rVV10": 0.49, "r²SCAN": 0.44, "PBEsol": 0.52, "LDA": 0.57}, "d33f_pm_per_V": {"r²SCAN+rVV10": -5.42, "r²SCAN": -5.28, "PBEsol": -5.52, "LDA": -5.59}, "C11_C22_C33_GPa": {"r²SCAN+rVV10": [268, 365, 356], "r²SCAN": [225, 358, 356], "PBEsol": [260, 349, 341], "LDA": [316, 372, 352]}, "C23_C13_C12_GPa": {"r²SCAN+rVV10": [110, 77, 83], "r²SCAN": [107, 63, 65], "PBEsol": [108, 78, 82], "LDA": [117, 100, 108]}, "C44_C55_C66_GPa": {"r²SCAN+rVV10": [81, 69, 101], "r²SCAN": [79, 59, 93], "PBEsol": [76, 65, 95], "LDA": [81, 77, 107]}, "gap_eV": {"r²SCAN+rVV10": 3.85, "r²SCAN": 3.95, "PBEsol": 3.49, "LDA": 3.43, "HSE06": 5.0}, "lattice_constants_A": {"r²SCAN+rVV10": [5.346, 5.141, 5.016], "r²SCAN": [5.362, 5.152, 5.033], "PBEsol": [5.338, 5.135, 5.006], "LDA": [5.291, 5.096, 4.96]}, "what_explains_them_in_r²SCAN+rVV10": {"angles_deg": [89.8, 89.8, 90.0], "volume_per_cation_site_A3": 34.46, "density_g_per_cm3": 7.746, "by_element": {"Sc": {"coordination": 6.0, "bond_A": 2.147, "bader_charge_e": 2.12, "mean_born_charge_e": 3.92, "shift_against_O_pm_per_MV_per_cm": 1.09, "shift_against_O_pm_per_percent_of_strain": -1.84}, "Hf": {"coordination": 6.6, "bond_A": 2.141, "bader_charge_e": 2.73, "mean_born_charge_e": 5.21, "shift_against_O_pm_per_MV_per_cm": 0.84, "shift_against_O_pm_per_percent_of_strain": -1.26}, "Zr": {"coordination": 6.5, "bond_A": 2.153, "bader_charge_e": 2.69, "mean_born_charge_e": 5.29, "shift_against_O_pm_per_MV_per_cm": 0.93, "shift_against_O_pm_per_percent_of_strain": -1.33}, "O": {"coordination": 3.4, "bond_A": 2.147, "bader_charge_e": -1.36, "mean_born_charge_e": -2.62}}, "mean_stress_in_the_plane_GPa": 8.2, "anions'_mean_polar_shift_A": 0.252, "vacancies'_and_guest_anions'_sites": [{"what": "anion vacancy", "bonded_sites": ["Hf", "Sc", "Zr"], "nearest_dopant_A": 2.1}], "effective_polar_frequency_per_cm": 287, "ions'_part_of_the_permittivity_33": {"linear": 21.1, "between fields of ±1 MV/cm": 21.1}, "with_the_ions_clamped": {"e33_C_per_m2": 0.56, "C33_GPa": 415}, "ions'_part_of_e33_C_per_m2": {"linear": -2.49, "between strains of ±0.5%": -2.49}}}, "tetragonal (P4₂/nmc)": {"not_found": "It relaxed to a structure nearer to the polar phase. It ended 0.09 Å rms from the pure polar phase, with 0 atoms over 0.7 Å from its sites, and 8% of the way to the Pbcn phase."}, "monoclinic (P2₁/c)": {"orientation": "It has its long axis (when stress-free) in the film's plane and its twofold axis in the film's plane.", "mean_static_permittivity": {"r²SCAN+rVV10": 18.1, "r²SCAN": 18.6, "PBEsol": 19.1, "LDA": 18.1}, "static_permittivity_normal_to_the_film": {"r²SCAN+rVV10": 20.3, "r²SCAN": 20.7, "PBEsol": 21.4, "LDA": 20.3}, "static_permittivity's_principal_values": {"r²SCAN+rVV10": [15.5, 18.6, 20.3], "r²SCAN": [16.0, 19.0, 20.8], "PBEsol": [16.3, 19.4, 21.4], "LDA": [15.5, 18.4, 20.3]}, "mean_optical_permittivity": {"r²SCAN+rVV10": 4.67, "r²SCAN": 4.65, "PBEsol": 5.07, "LDA": 5.07}, "gap_eV": {"r²SCAN+rVV10": 3.9, "r²SCAN": 3.97, "PBEsol": 3.49, "LDA": 3.42, "HSE06": 5.03}, "lattice_constants_A": {"r²SCAN+rVV10": [5.346, 5.141, 5.135], "r²SCAN": [5.362, 5.152, 5.148], "PBEsol": [5.338, 5.135, 5.131], "LDA": [5.291, 5.096, 5.091]}, "what_explains_them_in_r²SCAN+rVV10": {"angles_deg": [90.2, 99.6, 90.0], "volume_per_cation_site_A3": 34.79, "density_g_per_cm3": 7.672, "by_element": {"Sc": {"coordination": 6.2, "bond_A": 2.128, "bader_charge_e": 2.11, "mean_born_charge_e": 3.89, "shift_against_O_pm_per_MV_per_cm": 0.58}, "Hf": {"coordination": 6.6, "bond_A": 2.123, "bader_charge_e": 2.72, "mean_born_charge_e": 5.14, "shift_against_O_pm_per_MV_per_cm": 0.58}, "Zr": {"coordination": 6.6, "bond_A": 2.136, "bader_charge_e": 2.68, "mean_born_charge_e": 5.23, "shift_against_O_pm_per_MV_per_cm": 0.62}, "O": {"coordination": 3.4, "bond_A": 2.131, "bader_charge_e": -1.35, "mean_born_charge_e": -2.59}}, "mean_stress_in_the_plane_GPa": 0.1, "vacancies'_and_guest_anions'_sites": [{"what": "anion vacancy", "bonded_sites": ["Hf", "Sc", "Zr"], "nearest_dopant_A": 2.0}], "effective_polar_frequency_per_cm": 348, "ions'_part_of_the_permittivity_33": {"linear": 15.5, "between fields of ±1 MV/cm": 15.5}}}}, "changes": {"from": "Hf0.5Zr0.5O2 with Sc on 6.25% of the cation sites and compensating vacancies on 1.56% of the O sites, as a (001) film at 0% biaxial strain", "the polar phase's static permittivity normal to the film": {"r²SCAN+rVV10": 1.6, "r²SCAN": 2.0, "PBEsol": 1.8, "LDA": 1.2, "methods_agree_on_the_sign": "yes"}, "the polar phase's e33, in C/m²": {"r²SCAN+rVV10": -0.62, "r²SCAN": -0.7, "PBEsol": -0.62, "LDA": -0.54, "methods_agree_on_the_sign": "yes"}, "the polar phase's d33 with its plane clamped, in pm/V": {"r²SCAN+rVV10": -2.06, "r²SCAN": -2.29, "PBEsol": -2.18, "LDA": -1.93, "methods_agree_on_the_sign": "yes"}}, "r²SCAN+rVV10_structure_of_the_polar_phase": {"cell_A": [[10.691, 0.0, 0.0], [0.0, 10.281, 0.0], [0.026, 0.04, 10.031]], "fractional_positions": {"Sc": "0.9842 0.9961 0.9967; 0.7783 0.4698 0.7371", "Hf": "0.9842 0.9905 0.5026; 0.0173 0.7596 0.2499; 0.9839 0.4938 0.4969; 0.0169 0.2550 0.7518; 0.7347 0.7560 0.5016; 0.7342 0.2560 0.4982; 0.4979 0.7642 0.7414; 0.5139 0.7579 0.2500; 0.4874 0.4922 0.0019; 0.4870 0.4916 0.5031; 0.5179 0.2597 0.7515; 0.2653 0.9910 0.2475; 0.2327 0.7580 0.0005; 0.2313 0.7575 0.4992; 0.2334 0.2581 0.0019", "Zr": "0.0133 0.7560 0.7539; 0.9832 0.4930 0.9977; 0.0162 0.2558 0.2467; 0.7672 0.9910 0.7494; 0.7688 0.9958 0.2543; 0.7429 0.7681 0.0190; 0.7643 0.4935 0.2515; 0.7367 0.2576 0.0011; 0.4851 0.9933 0.9968; 0.4843 0.9958 0.4979; 0.5139 0.2588 0.2500; 0.2587 0.9943 0.7504; 0.2661 0.4901 0.7507; 0.2655 0.4933 0.2503; 0.2332 0.2565 0.4988", "O": "0.8574 0.8539 0.8760; 0.8856 0.8552 0.6261; 0.8637 0.8575 0.3785; 0.8865 0.8577 0.1298; 0.9178 0.5946 0.8245; 0.8201 0.5906 0.5686; 0.9341 0.5928 0.3206; 0.8161 0.5932 0.0719; 0.8701 0.3471 0.8733; 0.8907 0.3527 0.6214; 0.8603 0.3591 0.3748; 0.8875 0.3621 0.1248; 0.9325 0.0882 0.8150; 0.8154 0.0883 0.5690; 0.9341 0.0923 0.3264; 0.8185 0.0949 0.0770; 0.6113 0.8584 0.8772; 0.6330 0.8890 0.6279; 0.6105 0.8878 0.3777; 0.6371 0.8973 0.1290; 0.5759 0.6510 0.5890; 0.6824 0.6600 0.3246; 0.5738 0.6555 0.0743; 0.6159 0.3943 0.8751; 0.6384 0.3841 0.6242; 0.6118 0.3924 0.3764; 0.6371 0.3908 0.1262; 0.6786 0.1511 0.8262; 0.5669 0.1573 0.5730; 0.6809 0.1583 0.3240; 0.5660 0.1581 0.0715; 0.3574 0.8581 0.8714; 0.3806 0.8596 0.6199; 0.3602 0.8567 0.3716; 0.3902 0.8579 0.1217; 0.4431 0.5950 0.8265; 0.3236 0.5975 0.5770; 0.4349 0.5944 0.3277; 0.3213 0.5943 0.0736; 0.3659 0.3579 0.8762; 0.3906 0.3597 0.6266; 0.3631 0.3609 0.3771; 0.3871 0.3587 0.1254; 0.4345 0.0881 0.8176; 0.3158 0.0922 0.5709; 0.4321 0.0913 0.3204; 0.3190 0.0908 0.0697; 0.1114 0.8884 0.8768; 0.1342 0.8902 0.6251; 0.1117 0.8920 0.3768; 0.1421 0.8861 0.1294; 0.1812 0.6536 0.8252; 0.0698 0.6549 0.5738; 0.1818 0.6574 0.3246; 0.0673 0.6576 0.0728; 0.1146 0.3918 0.8751; 0.1388 0.3911 0.6253; 0.1110 0.3904 0.3746; 0.1395 0.3929 0.1249; 0.1837 0.1606 0.8231; 0.0679 0.1548 0.5739; 0.1842 0.1570 0.3201; 0.0704 0.1603 0.0708"}}, "run_times": ["one phase's search with PET-MAD, and its r²SCAN+rVV10 relaxations in our DFT code, 3 runs (95 atoms): 752 to 953 s each on 4 vCPUs (AMD EPYC).", "one phase's search with PET-MAD, and its r²SCAN+rVV10 relaxations in our DFT code, 3 runs (95 atoms): 1,273 to 1,340 s each on 8 vCPUs (AMD EPYC).", "one phase's r²SCAN+rVV10 relaxations in our DFT code as a clamped film, with starts and steps from PET-MAD, 3 runs (95 atoms): 242 to 332 s each on 8 vCPUs (AMD EPYC).", "r²SCAN+rVV10 relaxations and responses to fields and strains, for 2 phases, in our DFT code (95 atoms): 2,729 s on 16 vCPUs (Intel Xeon).", "the phases relaxed again in r²SCAN, in our DFT code, with steps from PET-MAD (95 atoms): 148 s on 8 vCPUs (AMD EPYC).", "r²SCAN relaxations and responses to fields and strains, for 2 phases, in our DFT code (95 atoms): 1,002 s on 16 vCPUs (AMD EPYC).", "the phases relaxed again in PBEsol, in our DFT code, with steps from PET-MAD (95 atoms): 133 s on 8 vCPUs (AMD EPYC).", "PBEsol relaxations and responses to fields and strains, for 2 phases, in our DFT code (95 atoms): 1,137 s on 16 vCPUs (AMD EPYC).", "the phases relaxed again in LDA, in our DFT code, with steps from PET-MAD (95 atoms): 179 s on 8 vCPUs (AMD EPYC).", "LDA relaxations and responses to fields and strains, for 2 phases, in our DFT code (95 atoms): 936 s on 16 vCPUs (AMD EPYC).", "HSE06 single points in our DFT code, with a search for lower electronic states (95 atoms): 25 s on one H200."]}